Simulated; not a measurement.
{"series": "Capture at the levels of Pt_Ti in rutile TiO₂", "what_changes": "the charge", "about": "These values are gathered from the members' own records, and the series may have further members that aren't given here. A pair of members is compared in the methods that have both. The methods disagree on it if two put it in opposite orders, each by more than any stated margin, and it's otherwise too close to tell if one is within that margin. Signs are counted likewise. A percentage is null where the mean size is within the margin. Agreement between methods doesn't show that they're right.", "quantities": [{"quantity": "the level above the valence band, in eV", "methods_and_checks": ["DFT, in supercells of 120 to 224 sites, with the screened hybrid HSE06, r²SCAN with 1/ε∞ of exact exchange (DD-r²SCAN), the middle-range hybrid HISS and plain r²SCAN. Each has its own band edges and its own curves, along the line between the two charges' minima. A small v is a vacancy. HSE06's levels passed their lab check, missing 55 measured ones, mostly in Si, Ge and GaN, by 0.13 eV on average (10% of the gap), while HISS's and r²SCAN's failed it. HSE06's differences within a host missed by 0.14 eV, nearly their own mean size, its only three in oxides were about 0.4 eV too shallow, and no gate oxide or silicon nitride was checked."], "members": [{"member": "(+2/+1)", "note": "Its own record has further notes.", "HSE06": 0.53, "DD-r²SCAN": 0.59, "HISS": 0.94, "r²SCAN": 0.1}, {"member": "(+1/0)", "note": "Its own record has further notes.", "HSE06": 0.65, "DD-r²SCAN": 0.71, "HISS": 0.96, "r²SCAN": 0.22}, {"member": "(0/-1)", "note": "Its own record has further notes.", "HSE06": 2.88, "DD-r²SCAN": 2.85, "HISS": 3.47, "r²SCAN": 1.99}, {"member": "(-1/-2)", "note": "Its own record has further notes.", "HSE06": 3.11, "DD-r²SCAN": 3.11, "HISS": 3.93, "r²SCAN": 2.13}], "agreement": {"margin": 0.03, "all methods": {"on_each_member's_sign": {"agree": 4, "disagree": 0}, "on_each_pair's_order": {"agree": 5, "disagree": 0}}, "DD-r²SCAN against HSE06": {"on_each_member's_sign": {"agree": 4, "disagree": 0}, "on_each_pair's_order": {"agree": 6, "disagree": 0}, "mean_difference": 0.0225, "mean_absolute_difference_as_percent_of_the_mean_size": 2.1, "mean_absolute_difference_in_changes_between_members_as_percent_of_their_mean_size": 3.3}, "HISS against HSE06": {"on_each_member's_sign": {"agree": 4, "disagree": 0}, "on_each_pair's_order": {"agree": 5, "disagree": 0}, "mean_difference": 0.533, "mean_absolute_difference_as_percent_of_the_mean_size": 29.7, "mean_absolute_difference_in_changes_between_members_as_percent_of_their_mean_size": 17.2}, "r²SCAN against HSE06": {"on_each_member's_sign": {"agree": 4, "disagree": 0}, "on_each_pair's_order": {"agree": 6, "disagree": 0}, "mean_difference": -0.682, "mean_absolute_difference_as_percent_of_the_mean_size": 38.1, "mean_absolute_difference_in_changes_between_members_as_percent_of_their_mean_size": 21.2}}}, {"quantity": "the mean of the two charges' relaxation energies, in eV", "methods_and_checks": ["DFT, in supercells of 120 to 224 sites, with the screened hybrid HSE06, r²SCAN with 1/ε∞ of exact exchange (DD-r²SCAN), the middle-range hybrid HISS and plain r²SCAN. Each has its own band edges and its own curves, along the line between the two charges' minima. A small v is a vacancy. These missed their lab check: 20 in HSE06, mostly in GaN, were too large by 0.17 eV on average (53% of their mean), as an offset and not a factor, though changes within a host were good to 28%."], "members": [{"member": "(+2/+1)", "note": "Its own record has further notes. r²SCAN's rests on an extended curve.", "HSE06": 0.84, "DD-r²SCAN": 0.79, "r²SCAN": 0.5}, {"member": "(+1/0)", "note": "Its own record has further notes. r²SCAN's rests on an extended curve.", "HSE06": 0.82, "DD-r²SCAN": 0.77, "HISS": 1.03, "r²SCAN": 0.55}, {"member": "(0/-1)", "note": "Its own record has further notes. HSE06's, DD-r²SCAN's, HISS's and r²SCAN's rest on an extended curve.", "HSE06": 0.71, "DD-r²SCAN": 0.65, "HISS": 0.94, "r²SCAN": 0.44}, {"member": "(-1/-2)", "note": "Its own record has further notes.", "HSE06": 0.42, "DD-r²SCAN": 0.38, "HISS": 0.49, "r²SCAN": 0.31}]}, {"quantity": "the classical barrier to capturing an electron, in eV, where the level is in the gap and the curves give one under 2.5", "methods_and_checks": ["DFT, in supercells of 120 to 224 sites, with the screened hybrid HSE06, r²SCAN with 1/ε∞ of exact exchange (DD-r²SCAN), the middle-range hybrid HISS and plain r²SCAN. Each has its own band edges and its own curves, along the line between the two charges' minima. A small v is a vacancy. These missed their lab check: half of 16 in HSE06 were 0.12 to 2.3 eV where the measured activation energy is under 0.09, so a high one doesn't show that the real capture is slow."], "members": [{"member": "(+2/+1)", "note": "Its own record has further notes. HSE06's, DD-r²SCAN's and HISS's rest on an extended curve."}, {"member": "(+1/0)", "note": "Its own record has further notes."}, {"member": "(0/-1)", "note": "Its own record has further notes. HSE06's, DD-r²SCAN's, HISS's and r²SCAN's rest on an extended curve.", "HSE06": 0.0, "DD-r²SCAN": 0.0, "HISS": 0.0, "r²SCAN": 0.02}, {"member": "(-1/-2)", "note": "Its own record has further notes.", "HSE06": 0.01, "DD-r²SCAN": 0.0, "HISS": 0.03, "r²SCAN": 0.04}]}, {"quantity": "the classical barrier to capturing a hole, in eV, where the level is in the gap and the curves give one under 2.5", "methods_and_checks": ["DFT, in supercells of 120 to 224 sites, with the screened hybrid HSE06, r²SCAN with 1/ε∞ of exact exchange (DD-r²SCAN), the middle-range hybrid HISS and plain r²SCAN. Each has its own band edges and its own curves, along the line between the two charges' minima. A small v is a vacancy. These missed their lab check: half of 16 in HSE06 were 0.12 to 2.3 eV where the measured activation energy is under 0.09, so a high one doesn't show that the real capture is slow."], "members": [{"member": "(+2/+1)", "note": "Its own record has further notes. HISS's and r²SCAN's rest on an extended curve.", "HSE06": 0.02, "DD-r²SCAN": 0.0, "HISS": 0.01, "r²SCAN": 0.08}, {"member": "(+1/0)", "note": "Its own record has further notes. DD-r²SCAN's and HISS's rest on an extended curve.", "HSE06": 0.0, "DD-r²SCAN": 0.0, "HISS": 0.0, "r²SCAN": 0.05}, {"member": "(0/-1)", "note": "Its own record has further notes."}, {"member": "(-1/-2)", "note": "Its own record has further notes. HSE06's is over 2.5."}]}]}